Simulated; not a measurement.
{"formula": "CsIr(PO4)2", "space_group": "R-3", "property": "magnetic ground state among collinear orders", "method": {"name": "r²SCAN", "program": "The DFT code, and the DFT code for spin–orbit coupling, in r²SCAN's locally collinear form", "known_error": "On oxides and halides that come out as metals without a U in our tests, it told rightly whether a magnet has a net moment or is an antiferromagnet in 25 of 44, and gave moments to 32 of 38 that have no magnetic order. Its competing phases and elements may have used any of our builds. Put on one zero, their energies agreed within 0.13 meV per atom in nine of ten, but about one magnetic run in fifty ended in another state."}, "notes": ["The moments are spins alone, and a site's is that within a sphere whose radius is about 0.4 of its atom's shortest bond. That holds only a third to three quarters of a 4d or 5d ion's spin.", "A label such as O1 counts that element's sites, in the structure's order.", "The values with spin–orbit coupling rest on a further run, with no atom moved and the spins started along c. All the others leave it out.", "The ground state's two gaps alone don't show whether spin–orbit coupling has inverted the bands.", "Without a U, r²SCAN can turn an insulating oxide or halide with moments into a metal.", "The magnetic orders were compared without spin–orbit coupling, which is strong on Ir, and can change which is lowest.", "r²SCAN can give a metal moments that are too large, or that the real one lacks, and can choose the wrong order."], "caution": "Some of these results are doubtful; see the notes after them.", "values": {"magnetic_order": "ferromagnetic", "kind_of_order_is_decided_in_this_method": false, "net_moment_μB_per_formula_unit": 2.0, "magnetisation_T": 0.13, "site_moments_μB": {"Ir": 0.76, "O1": 0.05, "O2": 0.11}, "spin_polarisation_at_fermi_level_percent": -100, "whole_band_gap_of_the_insulating_spin_eV": 3.58, "with_spin_orbit": {"sizes_of_spin_moments_μB": {"Ir": 0.64}, "net_spin_moment_μB_per_formula_unit": 1.64}, "without_it_on_the_same_k_points": {"sizes_of_spin_moments_μB": {"Ir": 0.76}, "net_spin_moment_μB_per_formula_unit": 2.0}, "list_of_orders": [{"order": "parallel spins", "energy_meV_per_magnetic_atom": 0}, {"order": "spins opposed in none of the Ir–Ir pairs at 4.82 Å and all at 9.61 Å", "energy_meV_per_magnetic_atom": 0.0}, {"order": "spins opposed in 2/3 of the Ir–Ir pairs at 4.82 Å and 1/3 at 9.61 Å", "energy_meV_per_magnetic_atom": 27}]}, "structure": {"cell": {"a": 4.822, "c": 27.584}, "sites": [["Cs", "3a", 0, 0, 0], ["Ir", "3b", 0, 0, 0.5], ["P", "6c", 0, 0, 0.2281], ["O", "6c", 0, 0, 0.2819], ["O", "18f", 0.0162, 0.382, 0.8745]], "relaxed_in": "r²SCAN", "starting_structure": "a calculated one from the Alexandria database"}, "ground_state": {"method": "r²SCAN", "program": "The DFT code, and the DFT code for spin–orbit coupling, in r²SCAN's locally collinear form", "energy_above_hull_meV_per_atom": 22}, "notes_on_the_results": {"notes": ["By their coarse meshes of k-points, the list's energies can be several meV off.", "The polarisation is averaged over about 0.1 eV, and is negative since it favours the minority spin.", "The magnetic order is undecided, since the lowest states are too close to rank with confidence. The values are for one of them.", "This is the lowest state found from 11 collinear starts. The list's distances and energies, per Ir, are from rougher runs with fewer k-points, on one structure close to the final one.", "It is a half-metal, with its gap in the majority spin.", "By the formula's charges, its Ir has four 5d electrons, and in an octahedron spin–orbit coupling usually leaves such an ion with no moment (J = 0). So the real crystal may well have no moments on Ir, and no order of them. In our tests K₂OsBr₆ and Ba₂YIrO₆ kept their moments even with the coupling, though both are really non-magnetic (Warzanowski et al., doi:10.1103/PhysRevB.108.125120, 2023; and Hammerath et al., arXiv:1707.06027, 2017).", "The run with the coupling has a gap of 0.07 eV, and the ground state has none without it, where one under 0.05 eV counts as none. The run with the coupling was started afresh, and also from larger moments. The starts ended within 0.1 meV per atom of each other, and the first is given.", "With spin–orbit coupling, Ir's spin density can point many ways within each atom, and r²SCAN has no unique form for that. The run with it takes the locally collinear form, which follows the spin's direction at each point. The gap and Ir's spin can depend strongly on that choice, and on the code. The projected form, which is the DFT code's default and takes only the spin along one axis, tends to give narrower gaps, and the multicollinear form wider ones. None is known to be the most accurate.", "The integral of the spin density's size, whatever its direction, is 1.72 μB per formula unit with the coupling and 2.10 without it."]}}